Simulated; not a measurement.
{"formula": "In3Te4", "space_group": "R-3m", "property": "electric field gradients and quadrupole couplings", "method": {"name": "r²SCAN+rVV10", "program": "dft", "known_error": "In our tests on 74 crystals, 83 quadrupole couplings of various elements lay typically 10% from the measured ones, and within 25% four times in five, though small ones can be far off."}, "notes": ["The gradients are for atoms at rest. Vzz is the tensor's principal value of largest size. A coupling is the size of eQVzz/h, for the isotope's tabulated quadrupole moment Q (Stone, IAEA, INDC(NDS)-0833, 2021). A site's number counts its element's sites in the structure's order.", "Spin–orbit coupling is left out, which can move the gradients at and beside In and Te. In our tests it moved some heavy elements' by next to nothing, and Bi's in Bi₂Se₃ by over half."], "caution": "Some of these results are doubtful; see the notes after them.", "structure": {"cell": {"a": 4.279, "c": 41.022}, "sites": [["In", "3a", 0, 0, 0], ["In", "6c", 0, 0, 0.4257], ["Te", "6c", 0, 0, 0.1279], ["Te", "6c", 0, 0, 0.2907]], "relaxed_in": "r²SCAN+rVV10", "starting_structure": "a calculated one from the Materials Project"}, "values": {"sites": {"In1": {"Vzz_1e21_V_per_m2": 1.05, "asymmetry": 0.0, "Vzz_axis": "along c", "isotope": "115In", "quadrupole_coupling_size_MHz": 19.7, "highest_NQR_line_MHz": 3.28}, "In2": {"Vzz_1e21_V_per_m2": 4.85, "asymmetry": 0.0, "Vzz_axis": "along c", "isotope": "115In", "quadrupole_coupling_size_MHz": 90.5, "highest_NQR_line_MHz": 15.1}, "Te1": {"Vzz_1e21_V_per_m2": -5.96, "asymmetry": 0.0}, "Te2": {"Vzz_1e21_V_per_m2": -3.22, "asymmetry": 0.0}}}, "ground_state": {"method": "r²SCAN+rVV10", "program": "dft", "energy_above_hull_meV_per_atom": 23, "magnetic_order": "none"}, "notes_on_the_results": {"notes": ["At In1, a coarser mesh of k-points changes the gradient by 6%.", "By Löwdin's projections, In1's p orbital along the axis of Vzz holds 0.55 electrons, and the two across it 0.55 each on average; In2's p orbital along the axis of Vzz holds 0.58 electrons, and the two across it 0.59 each on average. These counts move charge from anions to cations, so they compare only between sites with like neighbours, and to about 0.03 electron. So small an imbalance says little about the gradient.", "At Te1 and Te2, a coarser mesh of k-points may change the gradient by up to a quarter, or by 0.04 × 10²¹ V/m² where it is small."]}, "run_times": {"this_property": ["r²SCAN+rVV10 single point with electric field gradients, 2 runs (7 atoms): 6 s (1,024 k-points) and 15 s (2,000 k-points) on 16 vCPUs.", "r²SCAN+rVV10 single point (7 atoms, 432 k-points): 17 s on 4 vCPUs (AMD EPYC).", "Together these used 6.7 vCPU-minutes."]}}